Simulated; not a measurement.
{"formula": "PbCd2MnCl8", "space_group": "P2/m", "property": "orbital make-up of the electronic states", "method": {"name": "r²SCAN+U+rVV10 (U = 1.7 eV on Mn), with Löwdin's projections of the states", "program": "our DFT code", "known_error": "In our tests on eleven compounds of Cr to Ni, VASP's U, which acts on other orbitals than our DFT code's, gave the d states 1 to 9 points more of the valence edge, in one made the lowest empty state another band's, and moved the d states' centre up by up to 0.4 eV and the anion's p down by up to 0.6 in the five where those were compared, while another choice of orbitals often changes a share by 10 to 60% of itself."}, "notes": ["Our DFT code projects the states on free atoms' orbitals, made orthogonal by Löwdin's method, and our own script averages over energy, so counts and shares are approximate.", "A shell's centre is the mean energy of the middle 80% of its filled states, over all its element's atoms, and its marks are the means around their 10% and 90% points. Its count includes its share of the bonds, so a formally empty shell has one too.", "In our tests against measurement (in arXiv:1505.05245 and arXiv:2007.11150), r²SCAN put the d states of Zn and Cd 1.6 to 3.2 eV too high.", "Energies are from the valence-band top, and states are counted down to −12 eV, or −17 for Pb 6s, Pb 6p, Cd 4d and Cl 3p. A shell may have gaps between its marks, so its centre is a mean and needn't be a level. Weight in a distant band can pull a mark far out, and the centre too.", "The U lowers the filled states of the shell that it acts on and raises the empty ones, so these figures depend on its size.", "The shares of the highest filled and the lowest empty state are means over any states that are degenerate with them. Those within 0.3 eV can differ, since a flatter band nearby can outweigh that state.", "These states are calculated without spin–orbit coupling, which would split Pb 6p.", "The remaining notes are on the crystal's structure and ground state.", "In our tests on five chlorides and bromides, the gap in r²SCAN with a U was up to 1.5 eV too narrow.", "r²SCAN+U+rVV10 can choose the wrong magnetic order, or give one to a crystal that really has none."], "caution": "Some of these results are doubtful; see the notes after them.", "structure": {"cell": {"a": 6.02, "b": 7.99, "c": 6.346, "beta": 90.67}, "sites": [["Pb", "1a", 0, 0, 0], ["Cd", "2l", 0.5, 0.2611, 0.5], ["Mn", "1b", 0, 0.5, 0], ["Cl", "2m", 0.2703, 0, 0.6345], ["Cl", "2n", 0.2535, 0.5, 0.6646], ["Cl", "4o", 0.2465, 0.2778, 0.1591]], "relaxed_in": "r²SCAN+U+rVV10 (U = 1.7 eV on Mn)", "starting_structure": "a calculated one from the Alexandria database"}, "values": {"filled_shells": {"Pb 6s": {"electrons_per_atom": 2.0, "centre_eV": -5.83, "lower_mark_eV": -8.3, "upper_mark_eV": -0.3}, "Pb 6p": {"electrons_per_atom": 1.3, "centre_eV": null, "lower_mark_eV": null, "upper_mark_eV": -1.8}, "Cd 4d": {"electrons_per_atom": 10.0, "centre_eV": -7.27, "lower_mark_eV": -7.5, "upper_mark_eV": -6.7}, "Mn 3d": {"electrons_per_atom": 5.2, "centre_eV": -2.82, "lower_mark_eV": -4.1, "upper_mark_eV": -0.7}, "Cl 3p": {"electrons_per_atom": 5.6, "centre_eV": -2.16, "lower_mark_eV": -4.1, "upper_mark_eV": -0.9}}, "shares_within_0.3_eV_of_the_valence_band_top_percent": {"Cl 3p": 72, "Pb 6s": 13, "Mn 3d": 12, "Cd 4d": 1, "the rest": 1}, "shares_within_0.3_eV_of_the_conduction_band_bottom_percent": {"Cl 3p": 14, "Pb 6p": 8, "Mn 3d": 7, "Pb 6s": 1, "the rest": 70}, "shares_of_the_highest_filled_state_percent": {"Cl 3p": 77, "Pb 6s": 19, "Mn 3d": 2, "Cd 4d": 1, "the rest": 1}, "shares_of_the_lowest_empty_state_percent": {"Cl 3p": 12, "Mn 3d": 7, "Pb 6s": 1, "the rest": 79}}, "ground_state": {"method": "r²SCAN+U+rVV10", "program": "our DFT code", "energy_above_hull_meV_per_atom": 44, "magnetic_order": "antiferromagnetic"}, "notes_on_the_results": {"notes": ["Part of Pb 6p lies far down, among the s bands, which pull its lower mark down to −14.6 eV, and can pull its centre too, which comes out at −5.06 eV, so neither is given as a value.", "The rest of the states lies in shells that aren't named, such as most elements' outer s, or in no orbital, as between the atoms. At the conduction-band bottom it is so large that the named shells are a poor description. Most metals' empty p shells aren't projected on, so their neighbours' counts and shares take in part of that weight."]}, "run_times": {"this_property": ["Our DFT code, r²SCAN+U+rVV10 single point with density of states (24 atoms, 36 k-points, 324-point k-mesh for the density of states, spin-polarised): 1.9 min on 16 vCPUs (Intel Xeon)."]}}